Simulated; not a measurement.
{"formula": "Ti5Au2Al", "space_group": "I4/mmm", "property": "electric field gradients and quadrupole couplings", "method": {"name": "r²SCAN", "program": "dft", "known_error": "These runs use the DFT code's usual PAW data, as the ground state did."}, "notes": ["The gradients are for atoms at rest. Vzz is the tensor's principal value of largest size. A coupling is the size of eQVzz/h, for the isotope's tabulated quadrupole moment Q (Stone, IAEA, INDC(NDS)-0833, 2021). A site's number counts its element's sites in the structure's order.", "Spin–orbit coupling is left out, which can move the gradients at and beside Au. In our tests it moved some heavy elements' by next to nothing, and Bi's in Bi₂Se₃ by over half.", "The gradients are those of the magnetic state, whose order, uneven filling of the orbitals or slight distortion can give a site a gradient or an asymmetry that the structure's symmetry forbids. Where it makes a site's atoms differ, the largest is given. An NQR line leaves out the hyperfine field of that order, which would split it.", "The remaining notes are on the crystal's structure and ground state.", "r²SCAN can give a metal moments that are too large, or that the real one lacks, and can choose the wrong order."], "caution": "Some of these results are doubtful; see the notes after them.", "values": {"sites": {"Ti1": {"Vzz_1e21_V_per_m2": -4.46, "asymmetry": 0.0, "isotope": "49Ti", "quadrupole_coupling_size_MHz": 26.6, "highest_NQR_line_MHz": 5.71}, "Ti2": {"Vzz_1e21_V_per_m2": 1.15, "asymmetry": 0.4, "isotope": "49Ti", "quadrupole_coupling_size_MHz": 6.86, "highest_NQR_line_MHz": 1.45}, "Au": {"Vzz_1e21_V_per_m2": -19.6, "asymmetry": 0.0, "Vzz_axis": "along c", "isotope": "197Au", "quadrupole_coupling_size_MHz": 259, "highest_NQR_line_MHz": 130}, "Al": {"Vzz_1e21_V_per_m2": 0.15, "asymmetry": 0.0, "isotope": "27Al", "quadrupole_coupling_size_MHz": 0.544, "highest_NQR_line_MHz": 0.163}}}, "structure": {"cell": {"a": 4.061, "c": 16.283}, "sites": [["Ti", "2a", 0, 0, 0], ["Ti", "8g", 0, 0.5, 0.1246], ["Au", "4e", 0, 0, 0.2558], ["Al", "2b", 0, 0, 0.5]], "relaxed_in": "r²SCAN", "starting_structure": "a calculated one from the Alexandria database"}, "ground_state": {"method": "r²SCAN", "program": "dft", "energy_above_hull_meV_per_atom": 78, "magnetic_order": "antiferromagnetic", "kind_of_order_is_decided_in_this_method": false}, "notes_on_the_results": {"notes": ["By Löwdin's projections in the DFT code, Au's d orbitals hold 9.60 electrons, and dxy + dx²−y² − (dxz + dyz)/2 − dz² is +0.02, with z along the axis of Vzz. These counts move charge from anions to cations, so they compare only between sites with like neighbours, and to about 0.03 electron. A positive imbalance makes Vzz more positive, but uneven p orbitals, which aren't counted, often outweigh it.", "The gradient at Au is less sure than the known error says. Those of linear gold(I) were 11 to 38% too small, and those of square-planar gold(III) up to 1.9 mm/s off, most of all where the measured one is near zero.", "At Ti1, Ti2 and Al, a coarser mesh of k-points may change the gradient by up to a quarter, or by 0.04 × 10²¹ V/m² where it is small.", "The remaining notes are on the crystal's structure and ground state.", "The magnetic order is undecided, since the lowest states are too close to rank with confidence."]}, "run_times": {"this_property": ["r²SCAN single point with electric field gradients (16 atoms, 676 k-points, spin-polarised): 98 s on 16 vCPUs (Intel Xeon).", "r²SCAN single point with electric field gradients on a coarser k-mesh as a check (16 atoms, 324 k-points, spin-polarised): 1.9 min on 4 vCPUs (Intel Xeon).", "r²SCAN single point (16 atoms, 392 k-points, spin-polarised): 71 s on 16 vCPUs (AMD EPYC).", "Together these used 53 vCPU-minutes."]}}